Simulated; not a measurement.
{"formula": "Mg2InSn3", "space_group": "P4/mmm", "property": "plasma frequency and Fermi velocity", "method": {"name": "r²SCAN", "program": "The DFT code and BoltzTraP2 26.3.1", "known_error": "In our tests on 28 metals, its plasma frequencies missed the measured ones by 13% in the median and were mostly too high, most of all in the magnets Fe and FeSn, at 1.7 and 2.6 times the measured."}, "notes": ["BoltzTraP2 interpolated the bands from 891 irreducible k-points. The sums over the Fermi surface are at 300 K, without spin–orbit coupling. The plasma frequency is Drude's, unscreened. All electrons are taken to have one mean free path λ, which isn't calculated. Correlations that make electrons heavier are left out.", "The remaining notes are on the crystal's structure and ground state.", "r²SCAN puts grey tin, the reference for Sn, about 0.1 eV per atom too far below white tin, the metal (against the real difference in Mehl et al., arXiv:2010.07168). So a metal's formation energy can be about 0.1 eV too high for each Sn atom, as our fit to measured intermetallics also finds, with a wide scatter. That changes its energy above the hull only where elemental Sn is a competing phase."], "structure": {"cell": {"a": 3.26, "c": 14.044}, "sites": [["Mg", "2g", 0, 0, 0.3441], ["In", "1a", 0, 0, 0], ["Sn", "1d", 0.5, 0.5, 0.5], ["Sn", "2h", 0.5, 0.5, 0.1898]], "relaxed_in": "r²SCAN", "starting_structure": "a calculated one from the Alexandria database"}, "values": {"plasma_frequency_eV": 7.78, "rms_fermi_velocity_1e5_m_per_s": 11.7, "resistivity_times_mean_free_path_1e-16_ohm_m2": 10.1, "lowest_plasma_frequency_eV": 6.11, "highest_plasma_frequency_eV": 8.49, "resistivity_times_mean_free_path_along_best_axis_1e-16_ohm_m2": 8.83, "resistivity_times_mean_free_path_along_worst_axis_1e-16_ohm_m2": 14.0}, "ground_state": {"method": "r²SCAN", "program": "dft", "energy_above_hull_meV_per_atom": 121, "magnetic_order": "none"}, "notes_on_the_results": {"notes": ["The plasma frequency is 8.49 eV in the ab plane and 6.11 along c, with a root mean square of 7.78. On their own k-mesh, these sums have 0.42 states per eV and atom at the Fermi level.", "The resistivity times λ is 8.83 × 10⁻¹⁶ Ω m² in the ab plane and 14.0 along c, with a harmonic mean of 10.1."]}, "run_times": {"this_property": ["r²SCAN single point with band energies, 2 runs (6 atoms, 288 k-points): 10 s (bands at 63 k-points) and 12 s (bands at 144 k-points) on 4 vCPUs (AMD EPYC).", "r²SCAN single point with band energies, 5 runs (6 atoms, 288 k-points): from 9 s (bands at 360 k-points) to 19 s (bands at 891 k-points) on 16 vCPUs (AMD EPYC), summing to 59 s.", "BoltzTraP2, band interpolation and Boltzmann transport, 4 runs (6 atoms, 7 bands): from 10 s (144 irreducible k-points) to 14 s (891 irreducible k-points) on 4 vCPUs (AMD EPYC), summing to 46 s.", "Together these used 20 vCPU-minutes."]}}